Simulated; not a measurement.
{"material": "amorphous Al₅₉Si₃₃La₈ oxide", "family": "silicate glasses and oxynitrides", "design": {"base": "Al", "second": "La", "second_percent": 8, "third": "Si", "third_percent": 33, "fourth": null, "fourth_percent": 0, "nitrogen": 0}, "nominal_atomic_percent": {"Al": 22.14, "La": 3.0, "O": 62.48, "Si": 12.38}, "method": "The learned potential PET-MAD-S 1.6 cooled 6 melts of about 101 atoms (starting temperature 3700 to 4200 K) at 82 to 92 K/ps, with its pressure corrected to DFT's, to 45% of their starting temperature, and then to 300 K in a few ps. r²SCAN+rVV10 then relaxed each glass's atoms and volume at 0 K. Springs kept the hot anions from pairing. So fast a quench leaves more disorder than a real glass has, and the composition may really crystallise or unmix. VASP then calculated the cells in r²SCAN+rVV10 at one k-point, without spin. A cell counts as relaxed if no force is over 0.15 eV/Å. A learned potential proposes how the ions follow a strain or a field, and directions in which it slides are pinned. That can leave one cell's modulus a fifth too high. The moduli are Voigt's averages, an upper bound. Neighbours are counted within 1.32 times the cation's usual distance to its three nearest anions, and their means are over the cations. The mean bond length averages each kind of bond's median. The formation energy is from the elements' crystals and molecules, whose runs had their own cutoff and k-meshes, with no correction. ε∞ and the Born charges are plain r²SCAN's. The spectrum is VASP's r²SCAN+U, with a U of 3 eV on La's 4f shell, in Dudarev's form. It is of independent electrons on a 2×2×2 mesh, with the empty bands raised by HSE06's shift from r²SCAN+U's levels. Tauc's line is fitted where α is 30,000 to 200,000 per cm, and no gap is given where it ends well below the cells' lowest transitions. The index is at 633 nm, from ε∞ in a finite field, with that spectrum's dispersion.", "check_against_measurements": {"summary": "Against measurements on dense films and bulk glasses of oxides and oxynitrides, this method's mean error, and its root-mean-square error in a change, were: density 1% low and 5% (45 cases); Young's modulus 18% low and 21% (29 cases); index 1% high and 3% (34 cases); dielectric constant κ 3% low and 37% (76 cases); Tauc gap 13% low and 23% (31 cases, and 1 with no value). Over amorphous materials of all sorts, they were 1% high and 2% for 50 bond lengths, and 1% high and 13% for 53 coordination numbers. No formation energy or thermal conductivity was compared. Those cases had no U on La, so the Tauc gap and the index with it haven't been compared with measurements.", "properties": {"density": {"bar": "met", "least_change_taken_as_resolved": "12%"}, "Young's modulus": {"bar": "missed, with an error in a change of 21% (23% among films), against a bar of 11% and 64% for predicting no change", "least_change_taken_as_resolved": "26%"}, "refractive index": {"bar": "missed, with an error in a change of 4.1% among films, against a bar of 3.5% and 19% for predicting no change", "least_change_taken_as_resolved": "7%"}, "dielectric constant κ": {"bar": "missed, with an error in a change of 37% (45% among films), against a bar of 15% and 90% for predicting no change", "least_change_taken_as_resolved": "45%"}, "Tauc gap": {"bar": "missed, with an error in a change of 23%, against a bar of 9% and 39% for predicting no change", "least_change_taken_as_resolved": "26%"}, "mean bond length": {"bar": "missed, with an error in a change of 2.7% among films, against a bar of 2% and 22% for predicting no change", "least_change_taken_as_resolved": "4%"}, "mean coordination number": {"bar": "missed, with an error in a change of 13% (15% among films), against a bar of 10% and 69% for predicting no change", "least_change_taken_as_resolved": "17%"}}}, "density_g_per_cm3": {"mean": 3.15, "standard_error": 0.046, "cells": 6}, "youngs_modulus_gpa": {"mean": 108.768, "standard_error": 5.599, "cells": 6}, "refractive_index": {"mean": 1.639, "standard_error": 0.011, "cells": 4}, "static_dielectric_constant": {"mean": 8.234, "standard_error": 0.327, "cells": 4}, "tauc_gap_ev": {"mean": 6.229, "standard_error": 0.124, "cells": 4}, "mean_coordination": {"mean": 4.533, "standard_error": 0.046, "cells": 6}, "mean_bond_length_angstrom": {"mean": 1.845, "standard_error": 0.008, "cells": 6}, "formation_energy_ev_per_atom": {"mean": -3.165, "standard_error": 0.003, "cells": 6}, "reuss_lower_bound_on_youngs_modulus_gpa": 102.385, "neighbours": {"Al": {"O": {"number": 4.463, "median_distance_angstrom": 1.796}}, "La": {"O": {"number": 7.222, "median_distance_angstrom": 2.585}}, "O": {"Al": {"number": 1.582, "median_distance_angstrom": 1.796}, "La": {"number": 0.344, "median_distance_angstrom": 2.585}, "Si": {"number": 0.796, "median_distance_angstrom": 1.625}}, "Si": {"O": {"number": 4.013, "median_distance_angstrom": 1.625}}}, "spectrum": {"note": "Near and below the gap it includes the defect states that so fast a quench leaves.", "photon_energy_ev": [5.2, 5.7, 6.2, 6.7, 7.2, 7.7, 8.2, 8.7, 9.2], "epsilon_2": [0.0, 0.006, 0.029, 0.11, 0.285, 0.576, 0.991, 1.286, 1.52]}, "notes_on_the_results": {"remarks": ["HSE06's highest filled and lowest empty levels at Γ, which may be a defect's, lie 5.60, 5.43, 5.51, 5.77 eV apart in the cells. It puts the six levels on each side of the gap 1.21 eV further apart, on average, than r²SCAN+U does.", "Tauc's line is fitted to the cells' mean r²SCAN+U spectrum of independent electrons, raised by that much, where α is 30,000 to 200,000 cm⁻¹. α first reaches 10,000 cm⁻¹ at 6.35 eV and 100,000 cm⁻¹ at 7.65 eV.", "The cells' own indices are 1.621, 1.635, 1.670, 1.628, and those cells' mean density is 3.160 g/cm³."]}, "run_times": ["melt and quench on the learned potential PET-MAD-S 1.6 (with VASP's single points, to correct its pressure), 6 runs (96 to 104 atoms): 5,811 to 6,595 s each on 4 vCPUs (AMD EPYC).", "r²SCAN+rVV10 relaxation in VASP, 6 runs (96 to 104 atoms): 240 to 811 s each on 16 vCPUs (AMD EPYC, Intel Xeon).", "r²SCAN response to a field in VASP, 4 runs (96 to 104 atoms): 890 to 1,945 s each on 16 vCPUs (AMD EPYC, Intel Xeon).", "r²SCAN+rVV10 force constants in VASP, 4 runs (96 to 104 atoms): 564 to 722 s each on 16 vCPUs (AMD EPYC).", "r²SCAN+rVV10 elastic constants in VASP, 6 runs (96 to 104 atoms): 744 to 1,269 s each on 16 vCPUs (AMD EPYC).", "HSE06 levels in VASP, 4 runs (96 to 104 atoms): 158 to 238 s each on 16 vCPUs (AMD EPYC).", "r²SCAN+U levels in VASP, 4 runs (96 to 104 atoms): 127 to 209 s each on 4 vCPUs (AMD EPYC, Intel Xeon).", "r²SCAN+U optical spectrum in VASP, 4 runs (96 to 104 atoms): 385 to 694 s each on 16 vCPUs (AMD EPYC, Intel Xeon)."]}